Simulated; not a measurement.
{"formula": "Ba6RhTe2I3", "space_group": "C2/m", "property": "relaxed structure and formation energy", "method": {"name": "r²SCAN+rVV10", "program": "dft"}, "notes": ["A learned potential took the relaxation's first steps, and DFT finished it. No distortion of lower symmetry was looked for, except any that an order of spins or orbitals brings, so the crystal may be unstable against one.", "The values with spin–orbit coupling rest on a further run, with no atom moved and the spins started along c. All the others leave it out.", "The hull is built from a list of measured and predicted phases of these elements, in the same method. Most of those were relaxed by a learned potential and then loosely by DFT, which in a few left the potential's cell as it was.", "In our tests the cohesive energies of 22 transition metals missed by 0.4 eV per atom on average, and a compound carries its elements' errors in proportion.", "The states at the Fermi level are averaged over about 0.1 eV.", "A label such as Ba1 counts that element's sites, in the structure's order.", "The formation energy is relative to bcc Ba, fcc Rh, trigonal Te and solid I₂.", "Our list of phases has no other structure of this formula, so none was compared.", "r²SCAN+rVV10 can give a metal moments that are too large, or that the real one lacks, and can choose the wrong order."], "values": {"formation_energy_eV_per_atom": -1.57, "energy_above_hull_meV_per_atom": 7, "cohesive_energy_eV_per_atom": 3.95, "band_gap_eV": 0.0, "states_at_fermi_level_per_eV_per_atom": 0.66, "unenhanced_sommerfeld_coefficient_mJ_per_K2_per_mol_of_atoms": 1.55, "density_g_per_cm3": 5.19, "volume_Å3_per_atom": 41.65, "magnetic_order": "ferromagnetic", "kind_of_order_is_decided_in_this_method": true, "net_moment_μB_per_formula_unit": 0.98, "formation_energy_with_spin_orbit_eV_per_atom": -1.56, "band_gap_with_spin_orbit_eV": 0.0, "states_at_fermi_level_with_spin_orbit_per_eV_per_atom": 0.66, "dimensions_of_bonding": 3, "is_polar": false, "nearest_neighbours_Å": {"Ba–Rh": 2.99, "Ba–Te": 3.44, "Ba–I": 3.55}, "neighbours": {"Ba1": "1 Rh at 3.29 Å, 2 Te at 3.44 Å and 3 I (2 at 3.64 and 1 at 3.71 Å)", "Ba2": "1 Rh at 2.99 Å, 2 Te at 3.44 and 3.47 Å and 3 I (1 at 3.55, 1 at 3.61 and 1 at 3.73 Å)", "Rh": "6 Ba (4 at 2.99 and 2 at 3.29 Å) [octahedron]", "Te": "6 Ba (4 at 3.44 and 2 at 3.47 Å)", "I1": "6 Ba (4 at 3.55 and 2 at 3.71 Å)", "I2": "6 Ba (2 at 3.61, 2 at 3.64 and 2 at 3.73 Å)"}, "lowest_mixture_of_other_formulas": [{"formula": "Ba4RhI3", "space_group": "P2/c", "share_of_atoms": 0.4, "formation_energy_eV_per_atom": -1.292, "structure_is_from": "Alexandria"}, {"formula": "Ba6Te5I", "space_group": "C2/m", "share_of_atoms": 0.4, "formation_energy_eV_per_atom": -2.051, "structure_is_from": "Alexandria"}, {"formula": "Ba3RhI2", "space_group": "C2/m", "share_of_atoms": 0.2, "formation_energy_eV_per_atom": -1.193, "structure_is_from": "Alexandria"}], "energy_above_that_mixture_meV_per_atom": 7}, "structure": {"cell": {"a": 8.555, "b": 14.513, "c": 8.55, "beta": 109.68}, "sites": [["Ba", "4i", 0.2332, 0, 0.7634], ["Ba", "8j", 0.2161, 0.1476, 0.2086], ["Rh", "2a", 0, 0, 0], ["Te", "4g", 0, 0.3359, 0], ["I", "2d", 0, 0.5, 0.5], ["I", "4h", 0, 0.1851, 0.5]], "relaxed_in": "r²SCAN+rVV10", "before_relaxation": {"source": "a calculated one from the Alexandria database", "space_group": "C2/m", "cell": {"a": 8.624, "b": 14.846, "c": 8.792, "beta": 109.17}, "sites": [["Ba", "4i", 0.2306, 0, 0.7821], ["Ba", "8j", 0.2196, 0.15, 0.2095], ["Rh", "2a", 0, 0, 0], ["Te", "4g", 0, 0.3344, 0], ["I", "2d", 0, 0.5, 0.5], ["I", "4h", 0, 0.1774, 0.5]]}}, "notes_on_the_results": {"notes": ["Through its 2 Te and 3 I, each Ba shares edges with 8 Ba, and corners with 9 Ba (Ba–Te/I–Ba 74 to 180°). That count leaves out Rh."], "on_the_method": {"known_error": "On compounds with a large volume per atom in our tests, it missed measured formation enthalpies by 0.06 eV per atom and volumes by 1.7% on average. Its competing phases and elements may have used any of our builds. Put on one zero, their energies agreed within 0.13 meV per atom in nine of ten, but about one magnetic run in fifty ended in another state."}}, "run_times": {"relaxation_and_ground_state": ["The learned potential PET-MAD, first guess at the structure, which DFT may not use (12 atoms): 14 s on 4 vCPUs (AMD EPYC).", "r²SCAN+rVV10 single point (12 atoms, 3×3×3 k-mesh, spin-polarised): 36 s on 4 vCPUs (Intel Xeon).", "r²SCAN+rVV10 single point, 8 runs (12 atoms, 96 k-points, light settings): from 7 s to 2.0 min (spin-polarised) on 16 vCPUs, summing to 7.3 min.", "r²SCAN+rVV10 relaxation, 4 runs (12 atoms): from 16 s (192 k-points, 2 steps) to 2.7 min (84 k-points, spin-polarised, 8 steps) on 16 vCPUs, summing to 4.0 min.", "r²SCAN+rVV10 single point with band energies, 2 runs (12 atoms, 192 k-points, spin-polarised): 33 s (bands at 22 k-points) and 2.8 min (bands at 150 k-points) on 16 vCPUs.", "r²SCAN+rVV10 single point with density of states (12 atoms, 36 k-points, 288-point k-mesh for the density of states, spin-polarised): 16 s on 16 vCPUs (AMD EPYC).", "r²SCAN+rVV10+SOC single point with density of states (12 atoms, 36 k-points, 288-point k-mesh for the density of states): 63 s on 16 vCPUs (AMD EPYC).", "Together these used 4.3 vCPU-hours."]}}